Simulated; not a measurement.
{"formula": "Sr2NiIrO6", "space_group": "Fm-3m", "property": "magnetic ground state among collinear orders", "method": {"name": "r²SCAN+U (U = 2.4 eV on Ni)", "program": "dft", "known_error": "On oxides and halides with a U in our tests, it told rightly whether a magnet has a net moment or is an antiferromagnet in 158 of 184, missed measured ordered moments by 0.3 μB on average, and gave an order to 10 of 11 that really have none. Its competing phases and elements may have used any of our builds. Put on one zero, their energies agreed within 0.13 meV per atom in nine of ten, but about one magnetic run in fifty ended in another state."}, "notes": ["The moments are spins alone, and a site's is that within a sphere whose radius is about 0.4 of its atom's shortest bond. That holds only a third to three quarters of a 4d or 5d ion's spin.", "The values with spin–orbit coupling rest on a further run, with no atom moved and the spins started along c. All the others leave it out.", "The magnetic orders were compared without spin–orbit coupling, which is strong on Ir, and can change which is lowest."], "caution": "Some of these results are doubtful; see the notes after them.", "values": {"magnetic_order": "antiferromagnetic", "kind_of_order_is_decided_in_this_method": true, "net_moment_μB_per_formula_unit": 0.0, "site_moments_μB": {"Ni": [1.73, -1.73], "Ir": [1.16, -1.16], "O": [0.21, -0.21, 0.18, -0.18, 0.16, -0.16]}, "with_spin_orbit": {"sizes_of_spin_moments_μB": {"Ni": 1.72, "Ir": 1.09, "O": 0.19}}, "without_it_on_the_same_k_points": {"sizes_of_spin_moments_μB": {"Ni": 1.73, "Ir": 1.16, "O": 0.2}}, "list_of_orders": [{"order": "the ground state's order (spins opposed in 1/6 of the Ir–Ni pairs at 3.94 Å and 1/3 of the Ni–Ni pairs at 5.57 Å)", "energy_meV_per_magnetic_atom": -5.2}, {"order": "parallel spins", "energy_meV_per_magnetic_atom": 0}, {"order": "spins opposed in 1/4 of the Ir–Ni pairs at 3.94 Å and none of the Ni–Ni pairs at 5.57 Å", "energy_meV_per_magnetic_atom": 5.0}, {"order": "Ir opposed to Ni (spins opposed in all of the Ir–Ni pairs at 3.94 Å and none of the Ni–Ni pairs at 5.57 Å)", "energy_meV_per_magnetic_atom": 89}]}, "structure": {"cell": {"a": 7.871}, "sites": [["Sr", "8c", 0.25, 0.25, 0.25], ["Ni", "4a", 0, 0, 0], ["Ir", "4b", 0.5, 0.5, 0.5], ["O", "24e", 0.2562, 0, 0]], "relaxed_in": "r²SCAN+U (U = 2.4 eV on Ni)", "starting_structure": "a calculated one from the Open Quantum Materials Database"}, "ground_state": {"method": "r²SCAN+U", "program": "dft", "energy_above_hull_meV_per_atom": 8}, "notes_on_the_results": {"notes": ["By their coarse meshes of k-points, the list's energies can be several meV off.", "The crystal lies 8 meV per atom above another structure of this formula, one from the Materials Project in space group I4/m.", "Spins are opposed in 1/6 of the Ir–Ni pairs at 3.94 Å and in 1/3 of the Ir–Ir pairs at 5.57 Å. The spins form (100) layers 3.9 Å apart, two up and two down. The pairs that O bridges at over 140° are Ir–O–Ni at 3.94 Å (180°), 1/6 opposed.", "This is the lowest state found from nine collinear starts. The list's distances and energies, per Ni or Ir atom, are from rougher runs with fewer k-points, on the structure relaxed from parallel spins. With the two compared states relaxed and with the full k-points, this state lies 5.8 meV per Ni or Ir atom below parallel spins. The list leaves out further states, from +5.5 up.", "In its magnetic order, a distortion shifts atoms by up to 0.01 Å, which is averaged out in the structure that is given.", "The crystal has moments on Ir, which has no U, and in our tests on such compounds the gap in r²SCAN+U was typically a third of HSE06's."]}}